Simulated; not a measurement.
{"material": "amorphous SiO₂/largely crystalline HfO₂ with an oxide layer of 75% Al and 25% Te", "family": "dipole layers between amorphous silica and largely crystalline hafnia", "design": {"dopant": "Al", "codopant": "Te", "share": 25}, "added_cations_1e14_per_cm2": {"Al": 5.44, "Te": 1.81}, "method": "Learned potentials made this structure. NEP89 quenched the two films, and PET-MAD relaxed them, and then, with every mass set to 25 u, melted the middle of the stack at 5000 K, held it at 3200 K for 4.5 ps, cooled it to 1400 K in 9 ps and then to 100 K, and relaxed it. r²SCAN at 500 eV (PAW, Γ point, dipole correction) then relaxed it for up to 12 steps, towards 0.12 eV/Å. Atoms tagged 0 stayed where the potentials put them, and those tagged 2 moved as one body. The undoped stacks' and crystalline oxides' values were calculated beforehand in the DFT code, with the same PAW files. A threshold shift is the vacuum step of a blank, which is the same stack with a layer of HfO₂, less this stack's.", "check_against_measurements": "This method missed its check: for six elements, differences between mean shifts were 0.32 V off, where 0.25 was allowed and predicting no change gives 0.44. That supports a large change's direction, and not its size. The other quantities are unchecked. Measured with Al alone, in other stacks: +40 mV for each 10¹⁴/cm² (Suarez-Segovia et al., IEEE Electron Device Letters), and +0.12 V for 0.56 nm of its oxide (Zheng et al., IEEE Transactions on Electron Devices, 2022). No measured shift was compared for Te.", "limits": "There is no silicon channel, gate metal or fixed charge, and the layer was put at the interface by hand. The potentials have no explicit long-range electrostatics. PET-MAD's energies favour large dipoles more than r²SCAN's do, so it probably exaggerates differences between layers. The slab's free faces can set its gap. The melt's height is fixed by an assumed volume for each oxide, which the added thickness mostly repeats.", "note": "This is one small glass. Its step scatters from glass to glass by 0.6 to 1.2 V, depending on the layer, so only the mean of many is a prediction. A state's shares are as the DFT code divides it among the atoms, and another division would give other shares.", "zero_of_the_shifts": "The blank only adds HfO₂ to HfO₂, which should shift nothing, yet its vacuum step lies 0.26 ± 0.05 V from that of the stack with no layer, for an unknown cause. So the zero of these shifts is unsure by about that much, and those from the blank were mostly more negative than the measured ones. This layer's mean shift is negative from the blank and positive from the stack with no layer, so the calculation doesn't show which way it moves a threshold.", "threshold_shift_of_all_cells_V": {"mean": -0.056, "standard_error": 0.079, "cells": 127, "mean_from_the_stack_with_no_layer": 0.21}, "r2SCAN": {"vacuum_step_hafnia_less_silica_eV": -2.463, "slab_gap_eV": 3.763, "highest_filled_state_shares": {"Si": 0.03, "O": 0.96, "Hf": 0.0, "Al": 0.01, "Te": 0.0}, "lowest_empty_state_shares": {"Si": 0.0, "O": 0.39, "Hf": 0.6, "Al": 0.0, "Te": 0.0}, "threshold_shift_V": 0.441, "largest_force_left_eV_per_angstrom": 0.115, "dopants": {"Al": {"effective_coordination_number": 4.0, "oxygen_bond_angstrom": 1.776, "share_of_its_oxygens_on_Si": 0.5, "share_of_its_oxygens_on_Hf": 0.36}, "Te": {"effective_coordination_number": 3.13, "oxygen_bond_angstrom": 1.93, "share_of_its_oxygens_on_Si": 0.17, "share_of_its_oxygens_on_Hf": 0.33}}, "Si_O_Si_bridges": 40, "oxygens_on_one_Si": 16, "O_O_bonds": 0}, "structure_from_the_learned_potentials": {"cell_angstrom": [10.5, 10.5, 29.0], "elements": "Si O Si O Si O Si Si O O O Si O Si O O O Si O O O O Si O Si O O O O Si O O O O O O Si Si Si Si Si O O O O O Si O O O O O O O O O Si O O O Si Si O O O Si O Si O O Si Si O O Hf Hf O O Hf O Hf O O O O Hf Hf O Hf O Hf O O Hf O O O O O Hf O Hf O O O O Hf O O O O Hf O O Hf O O Hf Hf O O Hf O Hf Hf O Hf O O O Hf O O O Hf O O O O O O Hf Hf O Al O Te Al Al O O O O Te O O Al O Al O O O O O Al", "tags": "010100001111110111111101100110010010111010000111100000100001010011010010121221122121122112221112211121211111221211112211122212121221221222121222111111111111111111111", "positions_angstrom": [[3.743, 9.258, 7.363], [5.416, 4.214, 10.682], [0.996, 9.025, 6.522], [6.567, 0.018, 12.369], [5.669, 6.847, 7.529], [3.729, 0.395, 7.576], [1.188, 6.043, 6.202], [9.689, 3.949, 5.971], [1.326, 7.361, 10.303], [1.372, 10.425, 13.223], [9.384, 4.027, 12.492], [8.7, 1.339, 9.432], [2.432, 8.142, 12.493], [4.078, 4.728, 11.477], [6.398, 7.084, 8.954], [9.173, 6.944, 13.638], [1.712, 1.554, 19.658], [7.156, 2.913, 16.092], [10.448, 4.61, 10.112], [8.67, 0.222, 10.604], [6.926, 7.71, 13.687], [1.408, 1.89, 16.877], [3.985, 4.706, 6.324], [0.938, 4.482, 16.611], [1.275, 3.126, 15.805], [5.349, 4.508, 5.398], [6.988, 3.467, 7.231], [8.748, 2.725, 10.213], [7.389, 8.77, 16.15], [10.188, 5.199, 8.636], [9.614, 4.097, 7.598], [8.687, 1.44, 13.054], [8.946, 6.193, 8.921], [3.477, 3.138, 6.562], [4.211, 4.774, 13.087], [4.702, 2.614, 8.644], [5.139, 0.793, 12.331], [8.193, 7.819, 12.655], [4.625, 2.845, 10.213], [4.295, 1.884, 7.259], [9.091, 4.118, 10.953], [2.595, 9.152, 6.214], [4.532, 5.652, 7.574], [8.241, 4.316, 5.265], [0.747, 9.041, 8.132], [3.216, 3.415, 10.886], [2.137, 6.769, 11.626], [7.894, 7.569, 11.086], [3.518, 6.168, 10.98], [8.18, 1.117, 6.227], [0.695, 7.567, 5.855], [9.844, 1.242, 8.237], [0.072, 10.287, 6.033], [0.232, 5.026, 5.384], [1.821, 9.877, 10.584], [2.716, 5.594, 5.798], [6.854, 4.629, 6.08], [5.634, 1.477, 6.447], [7.288, 1.22, 8.638], [8.839, 9.325, 12.746], [9.772, 1.103, 6.585], [8.186, 0.231, 12.175], [5.046, 8.304, 7.026], [3.22, 8.6, 8.756], [7.783, 5.084, 10.719], [7.676, 6.474, 9.88], [6.85, 6.189, 6.59], [1.726, 8.706, 9.428], [0.929, 5.877, 7.813], [10.278, 2.436, 5.787], [2.372, 9.74, 12.119], [7.044, 1.832, 7.142], [4.914, 1.843, 13.504], [3.044, 3.027, 21.722], [5.28, 1.133, 18.059], [1.796, 6.519, 23.308], [5.899, 4.773, 23.732], [1.747, 9.581, 15.866], [2.789, 10.11, 19.683], [0.649, 4.77, 23.735], [1.796, 3.021, 23.308], [4.225, 1.188, 19.986], [8.294, 3.02, 21.722], [6.935, 4.76, 19.781], [6.911, 1.432, 19.429], [9.708, 8.269, 22.204], [7.046, 3.021, 23.309], [3.893, 10.231, 12.345], [3.023, 3.106, 19.64], [0.651, 8.27, 23.729], [4.458, 8.273, 22.204], [5.573, 10.023, 21.919], [4.463, 3.083, 18.195], [5.706, 4.747, 18.242], [1.8, 4.661, 19.246], [0.651, 1.272, 23.731], [8.293, 6.524, 21.722], [9.822, 7.882, 16.189], [4.234, 1.098, 16.082], [6.005, 7.969, 17.585], [3.092, 4.775, 23.68], [8.281, 6.422, 19.563], [0.322, 6.518, 21.919], [3.758, 10.166, 17.977], [3.835, 8.338, 20.1], [0.328, 2.788, 14.587], [7.871, 10.036, 19.579], [9.47, 8.276, 19.895], [0.324, 3.022, 21.918], [3.042, 10.02, 21.721], [1.81, 7.334, 18.374], [9.708, 4.769, 22.205], [4.28, 4.779, 20.066], [5.96, 6.559, 15.712], [0.223, 1.186, 18.347], [2.773, 3.452, 15.003], [8.343, 1.275, 23.68], [1.795, 10.02, 23.305], [0.061, 8.129, 18.055], [1.045, 9.822, 18.754], [7.28, 6.329, 17.662], [9.709, 1.272, 22.204], [5.9, 1.271, 23.734], [7.044, 6.522, 23.307], [8.264, 3.049, 19.576], [3.093, 8.271, 23.679], [3.115, 6.504, 19.536], [3.092, 1.273, 23.673], [4.629, 6.501, 18.159], [8.34, 4.772, 23.677], [4.458, 4.773, 22.205], [9.456, 4.721, 20.16], [8.344, 8.272, 23.68], [8.292, 10.023, 21.723], [8.078, 7.045, 15.338], [5.572, 3.022, 21.92], [3.043, 6.522, 21.722], [5.901, 8.274, 23.731], [9.867, 6.21, 18.27], [0.32, 10.02, 21.918], [7.172, 1.273, 16.34], [4.46, 1.271, 22.203], [7.046, 10.022, 23.309], [5.572, 6.524, 21.917], [2.722, 5.016, 13.998], [4.491, 8.664, 15.964], [4.671, 7.329, 14.524], [8.232, 10.332, 16.304], [4.367, 2.504, 14.989], [9.691, 0.034, 15.305], [9.392, 1.206, 20.062], [1.664, 5.696, 12.74], [6.973, 8.084, 19.497], [0.389, 9.28, 14.545], [7.288, 3.474, 17.66], [5.12, 1.481, 10.873], [9.299, 2.898, 13.785], [3.226, 6.28, 15.142], [3.382, 10.06, 16.251], [9.089, 10.237, 17.904], [8.218, 3.497, 15.079], [6.328, 9.927, 18.136], [9.882, 3.067, 18.312], [5.634, 3.429, 15.811], [0.284, 4.67, 18.239]]}, "structure_after_r2SCAN": {"cell_angstrom": [10.5, 10.5, 29.0], "elements": "Si O Si O Si O Si Si O O O Si O Si O O O Si O O O O Si O Si O O O O Si O O O O O O Si Si Si Si Si O O O O O Si O O O O O O O O O Si O O O Si Si O O O Si O Si O O Si Si O O Hf Hf O O Hf O Hf O O O O Hf Hf O Hf O Hf O O Hf O O O O O Hf O Hf O O O O Hf O O O O Hf O O Hf O O Hf Hf O O Hf O Hf Hf O Hf O O O Hf O O O Hf O O O O O O Hf Hf O Al O Te Al Al O O O O Te O O Al O Al O O O O O Al", "tags": "010100001111110111111101100110010010111010000111100000100001010011010010121221122121122112221112211121211111221211112211122212121221221222121222111111111111111111111", "positions_angstrom": [[3.743, 9.258, 7.363], [5.438, 4.12, 10.714], [0.996, 9.025, 6.522], [6.554, -0.059, 12.286], [5.669, 6.847, 7.529], [3.729, 0.395, 7.576], [1.188, 6.043, 6.202], [9.689, 3.949, 5.971], [1.325, 7.328, 10.248], [1.374, 10.386, 13.163], [9.417, 3.992, 12.462], [8.7, 1.355, 9.417], [2.411, 8.086, 12.437], [4.086, 4.683, 11.451], [6.398, 7.084, 8.954], [9.153, 6.84, 13.456], [1.627, 1.366, 19.46], [7.127, 2.793, 15.887], [10.452, 4.61, 10.109], [8.701, 0.223, 10.576], [6.9, 7.612, 13.526], [1.483, 1.844, 16.782], [3.985, 4.706, 6.324], [0.867, 4.396, 16.426], [1.267, 3.034, 15.672], [5.349, 4.508, 5.398], [6.988, 3.467, 7.231], [8.715, 2.746, 10.191], [7.375, 8.609, 15.938], [10.188, 5.199, 8.636], [9.614, 4.097, 7.598], [8.608, 1.395, 13.023], [8.946, 6.193, 8.921], [3.477, 3.138, 6.562], [4.205, 4.764, 13.065], [4.702, 2.614, 8.644], [5.131, 0.715, 12.245], [8.185, 7.784, 12.54], [4.612, 2.782, 10.211], [4.295, 1.884, 7.259], [9.089, 4.127, 10.935], [2.595, 9.152, 6.214], [4.532, 5.652, 7.574], [8.241, 4.316, 5.265], [0.747, 9.041, 8.132], [3.216, 3.372, 10.891], [2.135, 6.718, 11.548], [7.904, 7.637, 10.971], [3.54, 6.125, 10.937], [8.18, 1.117, 6.227], [0.695, 7.567, 5.855], [9.844, 1.242, 8.237], [0.072, 10.287, 6.033], [0.232, 5.026, 5.384], [1.818, 9.857, 10.558], [2.716, 5.594, 5.798], [6.854, 4.629, 6.08], [5.634, 1.477, 6.447], [7.288, 1.22, 8.638], [8.823, 9.29, 12.702], [9.772, 1.103, 6.585], [8.166, 0.189, 12.118], [5.046, 8.304, 7.026], [3.22, 8.6, 8.756], [7.788, 5.123, 10.748], [7.674, 6.48, 9.848], [6.85, 6.189, 6.59], [1.725, 8.688, 9.404], [0.929, 5.877, 7.813], [10.278, 2.436, 5.787], [2.378, 9.688, 12.076], [7.044, 1.832, 7.142], [4.936, 1.845, 13.346], [2.941, 2.861, 21.443], [5.223, 0.986, 17.824], [1.692, 6.353, 23.029], [5.795, 4.607, 23.453], [1.711, 9.449, 15.71], [2.729, 9.945, 19.403], [0.545, 4.604, 23.455], [1.692, 2.855, 23.029], [4.147, 1.032, 19.722], [8.19, 2.854, 21.443], [6.854, 4.614, 19.516], [6.838, 1.262, 19.196], [9.604, 8.103, 21.925], [6.942, 2.856, 23.03], [3.9, 10.142, 12.362], [2.919, 2.937, 19.346], [0.548, 8.104, 23.449], [4.354, 8.107, 21.925], [5.469, 9.857, 21.639], [4.388, 2.925, 17.936], [5.63, 4.591, 17.962], [1.703, 4.5, 19.028], [0.547, 1.106, 23.452], [8.189, 6.358, 21.442], [9.783, 7.732, 15.955], [4.192, 1.006, 15.844], [5.934, 7.833, 17.299], [2.988, 4.609, 23.401], [8.182, 6.265, 19.283], [0.218, 6.352, 21.639], [3.719, 10.014, 17.712], [3.771, 8.172, 19.83], [0.31, 2.603, 14.498], [7.797, 9.87, 19.31], [9.388, 8.12, 19.649], [0.22, 2.856, 21.639], [2.938, 9.855, 21.441], [1.732, 7.165, 18.138], [9.605, 4.603, 21.926], [4.189, 4.602, 19.795], [5.883, 6.444, 15.466], [0.173, 1.024, 18.11], [2.743, 3.404, 14.874], [8.239, 1.109, 23.401], [1.691, 9.854, 23.026], [-0.002, 7.978, 17.814], [0.981, 9.66, 18.509], [7.209, 6.164, 17.384], [9.605, 1.106, 21.925], [5.796, 1.105, 23.454], [6.94, 6.356, 23.028], [8.188, 2.876, 19.308], [2.989, 8.105, 23.4], [3.053, 6.338, 19.258], [2.989, 1.107, 23.394], [4.57, 6.351, 17.902], [8.236, 4.607, 23.398], [4.354, 4.607, 21.926], [9.399, 4.551, 19.869], [8.24, 8.106, 23.401], [8.189, 9.857, 21.444], [8.047, 6.856, 15.144], [5.468, 2.856, 21.64], [2.939, 6.356, 21.442], [5.797, 8.108, 23.452], [9.771, 6.07, 18.017], [0.216, 9.854, 21.639], [7.137, 1.153, 16.076], [4.357, 1.106, 21.923], [6.943, 9.856, 23.03], [5.468, 6.358, 21.638], [2.665, 4.989, 13.919], [4.496, 8.603, 15.662], [4.63, 7.23, 14.267], [8.179, 10.191, 16.073], [4.325, 2.458, 14.818], [9.691, -0.079, 15.168], [9.32, 1.047, 19.8], [1.637, 5.63, 12.632], [6.896, 7.927, 19.209], [0.364, 9.172, 14.382], [7.233, 3.298, 17.462], [5.05, 1.358, 10.776], [9.299, 2.826, 13.699], [3.161, 6.295, 14.999], [3.356, 9.957, 15.983], [9.024, 10.08, 17.671], [8.206, 3.471, 14.956], [6.279, 9.79, 17.85], [9.808, 2.892, 18.048], [5.61, 3.361, 15.645], [0.172, 4.523, 18.052]]}, "run_times": ["melt and quench of 2 cells with the learned potential PET-MAD, 64 runs (165 atoms): 1,908 to 4,987 s each on 4 vCPUs (AMD EPYC, Intel Xeon).", "r²SCAN relaxation, 128 runs (165 atoms): 108 to 736 s each on 16 vCPUs (AMD EPYC, Intel Xeon).", "HSE06 single point, 4 runs (165 atoms): 373 to 729 s each on 16 vCPUs (AMD EPYC, Intel Xeon)."]}